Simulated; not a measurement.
{"formula": "NaFeO2", "space_group": "R-3m", "property": "altermagnetism and spin splitting", "method": {"name": "r²SCAN+U (U = 2.5 eV on Fe)", "program": "dft", "known_error": "Its classing of a given order agreed with a second analysis for all 137 antiferromagnets in our tests, so it is as sure as the calculated order and structure."}, "notes": ["These values belong to the calculated collinear order, which may well not be the real one, and another order would have others.", "The remaining notes are on the crystal's structure and ground state.", "In our tests on oxides, the gap in r²SCAN with a U missed measured ones by 0.5 eV on average, and was about as often too wide as too narrow.", "r²SCAN+U can choose the wrong magnetic order, or give one to a crystal that really has none."], "values": {"is_altermagnet": false, "largest_spin_moment_within_a_sphere_μB": 4.03}, "measured": ["Measured on NaFeO2 (β, Pna21): ordered moment 4.2 μB (for Fe, 290 K)."], "structure": {"cell": {"a": 3.029, "c": 16.04}, "sites": [["Na", "3a", 0, 0, 0], ["Fe", "3b", 0, 0, 0.5], ["O", "6c", 0, 0, 0.2344]], "relaxed_in": "r²SCAN+U (U = 2.5 eV on Fe)", "starting_structure": "a calculated one from the Materials Project"}, "ground_state": {"method": "r²SCAN+U", "program": "dft", "energy_above_hull_meV_per_atom": 0, "magnetic_order": "antiferromagnetic"}, "notes_on_the_results": {"notes": ["In the calculated order, spins are parallel out to 5.25 Å, and opposed in all of the Fe–Fe pairs at 5.63 Å and in none at 6.06 Å. The real crystal's pattern can be another.", "It isn't an altermagnet, since a translation takes one spin's atoms to the other's, which makes the two spins' bands the same at every k-point. None of the orders that were searched is one."]}}